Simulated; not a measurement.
{"formula": "BaAgSb2", "space_group": "P4/nmm", "property": "Mössbauer parameters", "of": {"nucleus": "121Sb"}, "method": {"name": "r²SCAN+rVV10", "program": "dft", "known_error": "In our tests its isomer shifts missed 16 measured ones by 0.5 mm/s on average, and its quadrupole couplings missed 83 measured ones of various elements, three of them Sb's, by 10% in the median."}, "notes": ["The parameters are for atoms at rest. Velocities are for the γ ray of 37.13 keV. The coupling is eQVzz, for the ground level's tabulated quadrupole moment Q of −543 mb (Stone, IAEA, INDC(NDS)-0833, 2021). A site's number counts its element's sites in the structure's order.", "The isomer shift is against InSb, from the density at the nucleus by a straight line that is fitted to the measured shifts of 16 sites. In our tests that line put InSb itself at +0.47 mm/s, and not at zero. How well it ranks similar crystals hasn't been tested.", "Spin–orbit coupling is left out, which can move the gradients at and beside Sb. In our tests it moved some heavy elements' by next to nothing, and Bi's in Bi₂Se₃ by over half."], "structure": {"origin_choice": 2, "cell": {"a": 4.455, "c": 12.29}, "sites": [["Ba", "2c", 0.25, 0.25, 0.2618], ["Ag", "2a", 0.75, 0.25, 0], ["Sb", "2b", 0.75, 0.25, 0.5], ["Sb", "2c", 0.25, 0.25, 0.8616]], "relaxed_in": "r²SCAN+rVV10", "starting_structure": "a calculated one from the Alexandria database"}, "values": {"sites": {"Sb1": {"isomer_shift_mm_per_s": -1.62, "quadrupole_coupling_mm_per_s": 19.59, "Vzz_1e21_V_per_m2": -44.7, "asymmetry": 0, "Vzz_axis": "along c"}, "Sb2": {"isomer_shift_mm_per_s": 0.53, "quadrupole_coupling_mm_per_s": 2.59, "Vzz_1e21_V_per_m2": -5.9, "asymmetry": 0, "Vzz_axis": "along c"}}, "mean_isomer_shift_mm_per_s": -0.55}, "ground_state": {"method": "r²SCAN+rVV10", "program": "dft", "energy_above_hull_meV_per_atom": 87, "magnetic_order": "none"}, "notes_on_the_results": {"notes": ["By Löwdin's projections, Sb1's valence shell holds 1.69 s and 3.36 p electrons, of which the p orbital along the axis of Vzz holds 1.42 electrons, and the two across it 0.97 each on average; Sb2's valence shell holds 1.61 s and 3.90 p electrons, of which the p orbital along the axis of Vzz holds 1.36 electrons, and the two across it 1.27 each on average. These counts move charge from anions to cations, so they compare only between sites with like neighbours, and to about 0.03 electron. In our tests such counts followed large changes of a gradient, but not always those of about 10%. In a few test crystals an s electron was worth about −19 mm/s of shift, and a p electron +1."]}, "run_times": {"this_property": ["r²SCAN+rVV10 single point with electric field gradients, 2 runs (8 atoms): 7 s (768 k-points) and 32 s (1,620 k-points) on 16 vCPUs.", "r²SCAN+rVV10 single point (8 atoms, 384 k-points): 48 s on 4 vCPUs (Intel Xeon).", "Together these used 14 vCPU-minutes."]}}